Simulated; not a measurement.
{"property": "XPS core-level shifts at a defect", "host": "α-Al₂O₃", "formula": "Al2O3", "space_group": "R-3c", "defect": "Y on a site of Al", "symbol": "Y_Al(0)", "charge": 0, "series": ["Core-level shifts of the host's atoms around a guest on a site of Al in α-Al₂O₃"], "method": "Every value is calculated by DFT, and not measured, in the plane-wave PAW program VASP 6.6.1. The cell has 190 sites, on a lattice from r²SCAN in our DFT code, with one mean-value k-point, a cutoff of 410 eV and the PAW files Al_GW, O and Y_sv. The start is the lowest state of this charge in an earlier search of many sites, shapes and spins, in r²SCAN and HSE06. Its relaxation is in the meta-GGA r²SCAN, as a closed shell. That state's bonds, charges and core levels are used to choose at most three atoms, within 5.5 Å of the defect. On that structure, r²SCAN, the screened hybrid HSE06 and the GGA PBEsol give each one's binding energy as the difference of two total energies (ΔSCF), without and with a whole core hole. Its electron leaves the cell, the valence electrons relax, and the atoms and the other core electrons are held. The hole has no spin, and there is no spin–orbit coupling. Such an energy holds a constant of the PAW file, so only its shift is given, from a reference in the same supercell. Our own code aligns each cell with the perfect one by its far atoms' core levels, and takes out the potential of a charged defect's images, as Kumagai and Oba's point charges (Phys. Rev. B 89, 195205) in the crystal's calculated static permittivity. Bader charges are from critic2, with the smooth valence density summed in the whole density's basins, so they can differ from all-electron ones. The warm-ups start from neutral atoms' density, which in a charged cell draws a harmless warning from VASP's mixer (BRMIX).", "definitions": "A positive shift is to a higher binding energy. It's that between two peaks of one sample, with one Fermi level, in the limit of few defects. A defect that moves the Fermi level also moves all the peaks together, which isn't counted. A charged defect's own potential is counted, with no screening by free carriers or by a nearby defect of the other sign. The initial-state part is from the Kohn–Sham core level in the ground state, and the screening part is the rest, which is negative where the electrons screen the hole better than at the reference. The final state is the one that an SCF with a closed shell reached, and there are no satellites, widths or intensities. Few atoms lie beside a dilute defect, so a shift doesn't show that its peak could be seen. A small v is a vacancy.", "lab_check": "This method missed its lab check, whose mark was a mean miss of 25%. On 36 shifts of a host's atom with one or two known bonds changed, r²SCAN's mean miss was 0.63 eV, or 56% of the measured shifts' mean size (59% in HSE06 and 52% in PBEsol). Of the 34 that were measured at 0.3 eV or more, it gave 33 the right sign and 1 almost no shift, but it gave the smaller shift of Si–H in silicon the wrong sign. All are lines of O, C, Si, Ge or As, so no metal's line was checked, and none was measured at a lone defect in a bulk crystal. They are of the same bond at a surface, at an interface or in a film, where its strain, screening and charge differ. Our shift was too large in 13 of the 14 where our defect was charged (mostly O–H), and too small in 15 of the 22 where it was neutral. On 6 shifts between two forms of a guest, mostly in heavily doped or implanted samples, r²SCAN's mean miss was 2.55 eV (89%), with every sign right. Most of that miss is from two shifts in SiO₂ between forms of opposite charge, which it made about 2.5 times too large.", "known_error": "In our tests in r²SCAN, a cell about twice as large moved 35 shifts at 16 charged defects by a mean 0.02 eV (1.5% of their mean size) and at most 0.08, and 12 shifts at 6 neutral ones by a mean 0.04 eV (6%) and at most 0.15, at a deep defect in silicon. A cutoff of 600 eV with harder PAW files for the light elements moved 20 shifts by a mean 0.01 eV (0.7%). Like atoms' core levels in the perfect cells differ by up to 0.04 eV, and mostly by under 0.01, so a shift of under 0.1 eV means little. Searching 61 defects again, with three times the random moves, found a lower state at 7 of their 183 stable charges (4%).", "notes": ["Y's own line isn't given, as this defect is the reference for Y's other forms in this crystal."], "lines": [{"line": "O 1s", "atom": "O3", "which": "the O whose bonds the defect changes most, or one of several such, which is on or near a site of its own, 2.1 Å from the nearest part of the defect", "neighbours_in_r²SCAN": "3 Al at 1.81 to 1.95 Å and 1 Y at 2.06 Å", "Bader_charge_in_r²SCAN_e": -1.6, "against": "the line of O in the perfect crystal", "shift_eV": {"r²SCAN": -0.3, "HSE06": -0.28, "PBEsol": -0.28}, "agreement_between_methods": "The three methods agree on the sign. They span 0.02 eV, or 7% of their mean size.", "parts_in_r²SCAN_eV": {"initial_state": -0.28, "screening": -0.02}, "alignment_and_images_included_in_r²SCAN_eV": 0.03, "reference_sites_in_r²SCAN": [{"neighbours": "4 Al at 1.86 to 1.97 Å", "Bader_charge_e": -1.67}]}, {"line": "O 1s", "atom": "O14", "which": "of the O at and around the defect, the one with the largest positive initial-state shift, which is on or near a site of its own, 3.1 Å from the nearest part of the defect", "neighbours_in_r²SCAN": "4 Al at 1.87 to 2.05 Å", "Bader_charge_in_r²SCAN_e": -1.68, "against": "the line of O in the perfect crystal", "shift_eV": {"r²SCAN": 0.05, "HSE06": 0.05, "PBEsol": 0.04}, "agreement_between_methods": "The three methods agree that it's within 0.1 eV of zero. They span 0.01 eV.", "parts_in_r²SCAN_eV": {"initial_state": 0.2, "screening": -0.15}, "alignment_and_images_included_in_r²SCAN_eV": 0.03, "reference_sites_in_r²SCAN": [{"neighbours": "4 Al at 1.86 to 1.97 Å", "Bader_charge_e": -1.67}]}], "structure_in_r²SCAN": {"shape": "One Y lies 0.32 Å from a 6-fold site of Al, with 6 O at 2.06 to 2.29 Å.", "largest_force_eV_per_Å": 0.02, "triplet_above_the_closed_shell_at_this_structure_and_k_point_eV": 7.47, "nearest_and_most_shifted_atoms": {"columns": "atom, x, y and z (Å from the defect's middle), Bader charge (e), and initial-state shift (eV; Al 2p and O 1s) from its own site in the perfect crystal, or for one of the defect's own atoms from its reference", "rows": ["Y1 0.000 0.000 0.000 +2.17 –", "O2 0.893 -1.773 -0.560 -1.60 -0.28", "O3 1.090 1.660 -0.560 -1.60 -0.28", "O4 -1.983 0.113 -0.560 -1.60 -0.28", "O5 -0.723 -1.347 1.706 -1.63 -0.27", "O6 -0.805 1.300 1.706 -1.63 -0.27", "O7 1.528 0.048 1.706 -1.63 -0.27", "Al8 0.000 0.000 2.936 +2.51 -0.10", "Al9 -2.448 1.395 0.830 +2.51 +0.00", "Al10 0.017 -2.817 0.830 +2.51 +0.00", "Al11 2.432 1.423 0.830 +2.51 +0.00", "O12 -0.722 1.461 -2.626 -1.68 +0.20", "O13 -0.904 -1.356 -2.626 -1.68 +0.20", "O14 1.627 -0.104 -2.626 -1.68 +0.20", "O15 -1.451 -2.735 -0.517 -1.68 +0.10", "O16 -1.643 2.624 -0.518 -1.68 +0.10", "O17 -3.923 1.436 -0.507 -1.67 -0.21", "O18 3.206 2.680 -0.506 -1.67 -0.21"]}, "primitive_cell_Å": ["-4.7596 0.0000 0.0000", "2.3798 -4.1219 0.0000", "-2.3798 1.3740 4.3321"], "supercell_matrix": [[-2, -3, -1], [0, 2, -1], [3, 0, -1]], "nearest_image_Å": 12.7}, "run_times": ["r²SCAN relaxation in VASP, with core levels and a triplet's single point (190 atoms): 634 s on 16 vCPUs (AMD EPYC).", "r²SCAN relaxation of the perfect cell in VASP, with core levels and Bader charges (190 atoms): 284 s on 16 vCPUs (AMD EPYC).", "r²SCAN single point in VASP, and its Bader charges in critic2, 2 runs (190 atoms): 213 to 226 s each on 16 vCPUs (AMD EPYC, Intel Xeon).", "r²SCAN single points without a core hole and with each, in VASP, from a semilocal warm-up, 2 runs (190 atoms): 305 to 724 s each on 16 vCPUs (AMD EPYC).", "HSE06 single point without a core hole, in VASP, from a semilocal warm-up, 2 runs (190 atoms): 874 to 979 s each on 16 vCPUs (AMD EPYC, Intel Xeon).", "HSE06 single point with a core hole, in VASP, from a semilocal warm-up, 3 runs (190 atoms): 773 to 1,429 s each on 16 vCPUs (AMD EPYC, Intel Xeon).", "PBEsol single points without a core hole and with each, in VASP, from a semilocal warm-up, 2 runs (190 atoms): 247 to 478 s each on 16 vCPUs (AMD EPYC).", "PBEsol single point without a core hole, in VASP, from a semilocal warm-up (190 atoms): 63 s on 16 vCPUs (Intel Xeon)."]}